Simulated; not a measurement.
{"formula": "Sb2Te3", "space_group": "R-3m", "property": "a first look at the phonon spectrum and its stability", "method": {"name": "harmonic phonons in a learned potential, starting from the crystal as relaxed in r²SCAN+rVV10", "program": "the learned potential PET-OMat", "settings": {"potential": "PET-OMat"}, "run_in": "PET-OMat", "by_quantity": ["standard entropy: PET-OMat, harmonic, on a structure that the potential relaxed and DFT didn't, at 298 K", "heat capacity: PET-OMat, harmonic, at constant volume, on a structure that the potential relaxed and DFT didn't, at 298 K", "highest phonon at Γ without LO–TO splitting: PET-OMat, harmonic, on a structure that the potential relaxed and DFT didn't"], "in_general": "The potential, and not DFT, relaxes the crystal. Force constants come from moving each atom in a supercell. A potential has no electric fields or spins, so the LO–TO splitting is missing. In PET-MAD, 14 of 217 non-magnetic crystals known at room temperature have imaginary modes, and nine in ten of the stable ones' entropies lie within 8% of measured ones (CRC Handbook; Robie and Hemingway, 1995). The potential gives the forces, and no DFT is run. Our own scripts relax the crystal, and find the force constants and frequencies at the calculated wavevectors. phonopy interpolates, and the scripts sum over its modes.", "caveats": ["The potential has no electric fields, so a polar insulator's LO–TO splitting is missing, and the top of its spectrum may be too low. PET-OMat learned no dispersion forces, so the low modes that move whole layers, chains or molecules are unsure."]}, "notes": ["Dispersion: every mode's frequency in cm⁻¹ along three lines from Γ, in the reciprocal axes of the conventional cell, up to the wave that doubles the primitive cell. A point with * is interpolated."], "caution": "Some of these results are doubtful; see the notes after them.", "values": {"has_no_imaginary_phonon_by_a_learned_potential": true, "lowest_optical_phonon_at_Γ_(negative_if_imaginary)_by_a_learned_potential_in_cm⁻¹": 43, "highest_phonon_at_Γ_without_the_LO_shift_by_a_learned_potential_in_cm⁻¹": 168, "lowest_phonon_among_the_waves_that_double_the_cell_(negative_if_imaginary)_by_a_learned_potential_in_cm⁻¹": 4, "most_imaginary_phonon_(negative_or_0_if_there_is_none)_by_a_learned_potential_in_cm⁻¹": 0, "top_of_the_phonon_spectrum_by_a_learned_potential_in_cm⁻¹": 170, "mean_phonon_frequency_by_a_learned_potential_in_cm⁻¹": 86, "ratio_of_the_lowest_phonon_gap's_upper_edge_to_its_lower_(1_if_there_is_no_gap)_by_a_learned_potential": 1, "zero-point_energy_by_a_learned_potential_in_meV_per_atom": 16.0, "vibrational_entropy_at_298_K_by_a_learned_potential_in_J/(K·mol_of_atoms)": 49.4, "harmonic_heat_capacity_at_298_K_by_a_learned_potential_in_J/(K·mol_of_atoms)": 24.5}, "structure": {"cell": {"a": 4.284, "c": 31}, "sites": [["Sb", "6c", 0, 0, 0.3971], ["Te", "3a", 0, 0, 0], ["Te", "6c", 0, 0, 0.2148]], "relaxed_in": "r²SCAN+rVV10", "starting_structure": "a measured one from the Crystallography Open Database"}, "notes_on_the_results": {"notes": ["Harmonic phonons in the learned potential PET-OMat, which learned PBE, from moving each atom in a supercell at least 17 Å across. The potential itself relaxed the crystal, to 36.21 Å³ per atom (10% more than in r²SCAN+rVV10), and every value here is for that structure, which DFT didn't relax. The potential has no electric fields, so a polar insulator's LO–TO splitting is missing, and the top of its spectrum may be too low. PET-OMat learned no dispersion forces, so the low modes that move whole layers, chains or molecules are unsure.", "Structure as PET-OMat, and not DFT, relaxed it: {\"group\": \"R-3m\", \"cell\": {\"a\": 4.366, \"c\": 32.904}, \"sites\": [[\"Sb\", \"6c\", 0, 0, 0.3926], [\"Te\", \"3a\", 0, 0, 0], [\"Te\", \"6c\", 0, 0, 0.2236]]} Neighbours: Sb has 6 Te (3 at 3.02 and 3 at 3.19 Å) [SbTe₆ octahedron, angles 86 to 93°]. Te1 has 6 Sb at 3.19 Å. Te2 has 3 Sb at 3.02 Å.", "Stability: no mode is imaginary at the wavevectors that were calculated, and the interpolation finds none between them, though it can miss a weak instability to a uniform strain. But the mode of 4 cm⁻¹ at q = (0, 0, 3/2) is within the calculation's noise of zero, and so might be imaginary. Here q is in the reciprocal axes of the conventional cell.", "At Γ the optical modes are at 43 (×2), 68, 83 (×2), 100 (×2), 114 (×2), 114, 160 and 168 cm⁻¹. The whole spectrum's top is 170 cm⁻¹.", "On the zone's boundary, where a wave doubles the cell, the lowest mode at each point is 4 cm⁻¹ at q = (0, 0, 3/2), 39 cm⁻¹ at q = (1/2, 0, 1/2) and 40 cm⁻¹ at q = (0, 1/2, 1). The softest has 58% of its kinetic energy on Te and 42% on Sb, and moves the atoms mostly perpendicular to c.", "The spectrum has no gap wider than 6 cm⁻¹.", "The mean frequency is 86 cm⁻¹. By element it is 89 for Sb and 84 for Te. At 298 K the root-mean-square displacement along one axis, averaged over all directions, is 0.135 Å for Sb and 0.128 Å for Te. No displacement here counts as a value, and each may be far off, since they rest on a mode that is too near zero beside the calculation's noise.", "The zero-point energy is 16.0 meV per atom, and the vibrational free energy, with it, is −74 meV per atom at 298 K, −259 at 600 K and −564 at 1000 K. At 298 K the entropy is 49.4 and the heat capacity at constant volume 24.5 J/(K·mol of atoms), which is 98% of 3R. These leave out anharmonicity, thermal expansion and any part of the electrons or spins.", "Along (ζ, 0, 0), ζ = 0: 0 (×3), 43 (×2), 68, 83 (×2), 100 (×2), 114 (×2), 114, 160, 168; ζ = 3/8*: 41, 42, 52, 54, 62, 68, 76, 84, 94, 97, 103, 106, 113, 134, 163; ζ = 3/4: 31, 31, 44, 48, 62, 63, 79, 81, 97, 102, 108, 110, 133, 142, 164; ζ = 9/8*: 17, 20, 34, 42, 52, 59, 87, 96, 100, 104, 110, 115, 121, 156, 163; ζ = 3/2: 40, 41, 57, 60, 62, 74, 76, 77, 97, 100, 102, 106, 106, 130, 154.", "Along (ζ, ζ, 0), ζ = 0: as above; ζ = 1/6*: 34, 44, 44, 53, 58, 62, 77, 89, 98, 100, 104, 108, 136, 137, 156; ζ = 1/4: 45, 46, 57, 62, 64, 69, 71, 78, 97, 103, 103, 107, 125, 129, 140; ζ = 1/3*: 51, 51, 62, 64, 64, 66, 67, 83, 83, 103, 104, 104, 129, 129, 133; ζ = 1/2: 40, 41, 57, 60, 62, 74, 76, 77, 97, 100, 102, 106, 106, 130, 154.", "Along (0, 0, ζ), ζ = 0: as above; ζ = 3/8*: 2 (×2), 7, 43 (×2), 67, 84 (×2), 100 (×2), 114 (×2), 115, 161, 169; ζ = 3/4*: 3 (×2), 13, 43 (×2), 65, 85 (×2), 100 (×2), 114 (×2), 115, 163, 169; ζ = 9/8*: 4 (×2), 17, 43 (×2), 63, 86 (×2), 100 (×2), 113 (×2), 115, 166, 170; ζ = 3/2: 4 (×2), 19, 43 (×2), 63, 87 (×2), 100 (×2), 113 (×2), 116, 167, 170."]}, "run_times": {"this_calculation": ["The learned potential PET-OMat, relaxation, and finite-displacement phonons in a supercell (160 atoms, 30 displacements): 19 s on 4 vCPUs (AMD EPYC).", "phonopy, phonon spectrum and thermal properties from given force constants (5 atoms): 2 s on 4 vCPUs (AMD EPYC).", "phonopy, phonon dispersion from given force constants (5 atoms): 1 s on 4 vCPUs (AMD EPYC).", "Together these used 88 vCPU-seconds."]}}